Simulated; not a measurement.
{"formula": "NpIBrF", "space_group": "R3m", "property": "orbital make-up of the electronic states", "method": {"name": "r²SCAN+rVV10, with Löwdin's projections of the states", "program": "our DFT code", "known_error": "In our tests on 61 crystals, our DFT code and VASP agreed within 0.05 eV on a centre and 1 point on a share nine times in ten, but another choice of orbitals often changes a share by 10 to 60% of itself, and typically moves a centre by 0.1 eV, or by 0.3 for an early metal's d and 0.7 for a metal's p."}, "notes": ["Our DFT code projects the states on free atoms' orbitals, made orthogonal by Löwdin's method, and our own script averages over energy, so counts and shares are approximate.", "A shell's centre is the mean energy of the middle 80% of its filled states, over all its element's atoms, and its marks are the means around their 10% and 90% points. Its count includes its share of the bonds, so a formally empty shell has one too.", "What a shell has below the lowest energy that is counted, as in the 2s bands of N, O and F, is left out, so its count can be short.", "Energies are from the valence-band top, and states are counted down to −12 eV. A shell may have gaps between its marks, so its centre is a mean and needn't be a level. Weight in a distant band can pull a mark far out, and the centre too.", "In reality the 5f states of Np are much changed by spin–orbit coupling and by correlation, which are left out, so their figures are only a rough guide.", "The shares of the highest filled and the lowest empty state are means over any states that are degenerate with them. Those within 0.3 eV can differ, since a flatter band nearby can outweigh that state.", "The rest of the states lies in shells that aren't named, such as most elements' outer s, or in no orbital, as between the atoms. Most metals' empty p shells aren't projected on, so their neighbours' counts and shares take in part of that weight.", "The d shell of Np is wide enough to take in part of the neighbours' states, so its weight in the filled states can be too high.", "These states are calculated without spin–orbit coupling, which would split Br 4p and I 5p.", "The remaining notes are on the crystal's structure and ground state.", "A partly filled 5f shell has several states in r²SCAN, and a calculation can end in one that is up to 0.1 eV per atom above the lowest, with another gap and another ranking of the magnetic orders.", "The ground state's moments on neptunium are the spins alone, without the orbital moments that spin–orbit coupling brings. The real moments on neptunium, and their order, may be quite different, or they may vanish.", "r²SCAN puts the filled 5f levels of neptunium too high and the empty ones too low, so the real gap may be much wider than r²SCAN's, as it was by 1.5 to 2 eV in our tests of three dioxides.", "With spin–orbit coupling a gap in r²SCAN+rVV10 is usually too narrow, so it needn't be nearer the real one than the gap without.", "r²SCAN+rVV10 can choose the wrong magnetic order, or give one to a crystal that really has none."], "caution": "The crystal's structure or ground state is in some doubt; see the notes after the results.", "values": {"filled_shells": {"Np 6d": {"electrons_per_atom": 1.3, "centre_eV": -4.03, "lower_mark_eV": -6.9, "upper_mark_eV": -1.8}, "Np 5f": {"electrons_per_atom": 4.2, "centre_eV": -0.14, "lower_mark_eV": -1.4, "upper_mark_eV": 0.0}, "I 5p": {"electrons_per_atom": 5.2, "centre_eV": -2.16, "lower_mark_eV": -3.3, "upper_mark_eV": -1.4}, "Br 4p": {"electrons_per_atom": 5.3, "centre_eV": -3.28, "lower_mark_eV": -3.9, "upper_mark_eV": -2.4}, "F 2p": {"electrons_per_atom": 5.4, "centre_eV": -6.4, "lower_mark_eV": -7.0, "upper_mark_eV": -4.9}}, "shares_within_0.3_eV_of_the_valence_band_top_percent": {"Np 5f": 95, "I 5p": 2, "Br 4p": 1, "F 2p": 1, "Np 6d": 1}, "shares_within_0.3_eV_of_the_conduction_band_bottom_percent": {"Np 5f": 91, "Np 6d": 5, "Br 4p": 2, "I 5p": 1, "the rest": 1}, "shares_of_the_highest_filled_state_percent": {"Np 5f": 85, "I 5p": 11, "Br 4p": 3, "F 2p": 1, "the rest": 1}, "shares_of_the_lowest_empty_state_percent": {"Np 5f": 79, "Np 6d": 13, "Br 4p": 5, "I 5p": 1, "the rest": 2}, "other_spins_edge_below_the_valence_band_top_eV": 1.0, "other_spins_edge_above_the_conduction_band_bottom_eV": 0.72, "top_and_bottom_have_opposite_spins": false}, "structure": {"cell": {"a": 4.187, "c": 22.161}, "sites": [["Np", "3a", 0, 0, 0], ["I", "3a", 0, 0, 0.4335], ["Br", "3a", 0, 0, 0.2473], ["F", "3a", 0, 0, 0.6672]], "relaxed_in": "r²SCAN+rVV10", "starting_structure": "a calculated one from the Alexandria database"}, "ground_state": {"method": "r²SCAN+rVV10", "program": "our DFT code", "energy_above_hull_meV_per_atom": 0, "magnetic_order": "ferromagnetic", "kind_of_order_is_decided_in_this_method": false}, "notes_on_the_results": {"notes": ["The remaining notes are on the crystal's structure and ground state.", "The magnetic order is undecided, since the lowest states are too close to rank with confidence."]}, "run_times": {"this_property": ["Our DFT code, r²SCAN+rVV10 single point with density of states (4 atoms, 7×7×7 k-mesh, 16×16×16 k-mesh for the density of states, spin-polarised): 76 s on 16 vCPUs (Intel Xeon)."]}}